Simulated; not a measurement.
{"series": "Selective deposition: a molecule's loss from a layer of aniline on Cu₂O(100) with 5.6 bridging OH per nm² (a model of copper's native oxide), by each co-reactant", "what_changes": "the co-reactant", "about": "These values are gathered from the members' own records, and the series may have further members that aren't given here. A pair of members is compared in the methods that have both. The methods disagree on it if two put it in opposite orders, each by more than any stated margin, and it's otherwise too close to tell if one is within that margin. Signs are counted likewise. A percentage is null where the mean size is within the margin. Agreement between methods doesn't show that they're right.", "quantities": [{"quantity": "the energy of the fastest reaction's top, from the reactants, in eV", "methods_and_checks": ["Each member is the first loss from one small, full layer, of a molecule from its better-held half (or of the nearest pairs, for a disulfide). A molecule's going back as it came is left out of the losses by heat. Which sorts were searched depends on what lies near those molecules, such as a proton of the face's, so a difference between members may be their packings' doing. A lower path, or another reaction altogether, may exist. Plane-wave PAW DFT on slabs in the DFT code. Learned potentials proposed the structures, r²SCAN+rVV10 converged them, and any other method is a single point on those. Energies have no zero-point terms. The fastest of the searched reactions is taken for each member, by transition-state theory at 250 °C and 10 Pa, so its sort can change along the series. No rate can exceed the gas's collisions with a site. A star marks what is bound to the surface, and an amorphous face is one small patch, whose sites may not be typical. A product can fall back until its by-product leaves, or until a further step uses it up, which is assumed to take a second. An H atom that splits off an arriving molecule on a metal is assumed not to return. This method's transition states missed our check against measurements: r²SCAN+rVV10 put 18 of 19, mostly of small molecules on silicon and metals, lower against the gas than experiments do, and was off by 0.38 eV on average (76% of their mean size, or 3.7 decades in a rate at 250 °C), and rev-vdW-DF2 by 0.30 eV (59%). A second check judged r²SCAN+rVV10's mean errors by pass marks that we fixed beforehand. Its measurements are mostly of small molecules, and its desorptions mostly of weakly bound ones, near 200 K. The 55 free-energy barriers to desorption from metals were 22% off, mostly too high, which passes, but is no better than guessing one value for all (rev-vdW-DF2 was 30% off, mostly too low, and misses). Without Au and Ag r²SCAN+rVV10's error is 32%, which would miss. The 31 on bare oxides and graphite were 18% off, which passes (rev-vdW-DF2 was 29% off, and misses). The 20 prefactors of desorption were 1.5 decades off, mostly too high, which only just passes, but is no better than guessing one value for all. The 16 free-energy barriers to a first reaction on metals were 26% off, mostly too low, which misses (rev-vdW-DF2 was 26% off, mostly too low, and misses). The 14 free-energy barriers to a layer's decomposition on metals were 51% off, mostly too high, which misses, and is no better than guessing one value for all (rev-vdW-DF2 was 50% off, and misses). The worst was four times too high, in a perfect layer that left its fragments no free site, and 3 more layers gave no value. The 10 chances that a precursor reacts at a collision were 4.2 decades off, too high in 8, which misses, and is no better than guessing one value for all (rev-vdW-DF2 was 4.0 decades off, too high in 8, and misses). About half of those references are our estimates from the dose that saturates a face, whereas the calculation is for its best site. The 12 chances that H₂ or CH₄ reacts at a collision with a metal were 1.6 decades off, too high in 12, which passes (rev-vdW-DF2 was 1.0 decades off, too high in 10, and passes). The 43 full layers' densities were 27% off, which misses. On metals the outcome was right for 42 of 43 molecules that react on heating, and 18 of 27 that leave whole, which misses. Another 5 of its slowest cases hadn't ended. No rate was checked for a precursor of Mo, Ru or Hf, on a native oxide, or for any precursor on a layer. These are calculated steps on ideal slabs, and no forecast of whether or where a film grows, even where the methods agree. A rule that we built on such steps called 22 of 50 published cases of selective deposition rightly (44%), where always saying “no selectivity” gets 25."], "members": [{"member": "H₂ [hydrogen]", "note": "C₆H₆N* + H₂ → aniline + H*. Another proposed path, which might be lower, came to nothing in DFT. A stretch of its way has no located saddle, and a higher one may lie there. ", "r²SCAN+rVV10": 1.54, "rev-vdW-DF2": 1.51, "optB88-vdW": 1.54, "HSE06-D3(BJ)": 1.62}, {"member": "H₂O [water]", "note": "C₆H₆N* + H₂O → aniline + OH*. A stretch of its way has no located saddle, and a higher one may lie there. Its top has no imaginary vibration among the atoms that were moved, so it's very flat, or needs more of the face to move. Where a top has no imaginary vibration, its softest one is taken as the reaction's. ", "r²SCAN+rVV10": 0.83, "rev-vdW-DF2": 0.88, "optB88-vdW": 0.84, "HSE06-D3(BJ)": 1.07}], "agreement": {"margin": 0.03, "all methods": {"on_each_member's_sign": {"agree": 2, "disagree": 0}, "on_each_pair's_order": {"agree": 1, "disagree": 0}}, "rev-vdW-DF2 against r²SCAN+rVV10": {"on_each_member's_sign": {"agree": 2, "disagree": 0}, "on_each_pair's_order": {"agree": 1, "disagree": 0}, "mean_difference": 0.01, "mean_absolute_difference_as_percent_of_the_mean_size": 3.4, "mean_absolute_difference_in_changes_between_members_as_percent_of_their_mean_size": 11.3}, "optB88-vdW against r²SCAN+rVV10": {"on_each_member's_sign": {"agree": 2, "disagree": 0}, "on_each_pair's_order": {"agree": 1, "disagree": 0}, "mean_difference": 0.005, "mean_absolute_difference_as_percent_of_the_mean_size": 0.4, "mean_absolute_difference_in_changes_between_members_as_percent_of_their_mean_size": 1.4}, "HSE06-D3(BJ) against r²SCAN+rVV10": {"on_each_member's_sign": {"agree": 2, "disagree": 0}, "on_each_pair's_order": {"agree": 1, "disagree": 0}, "mean_difference": 0.16, "mean_absolute_difference_as_percent_of_the_mean_size": 13.5, "mean_absolute_difference_in_changes_between_members_as_percent_of_their_mean_size": 22.5}}}, {"quantity": "the fastest reaction's effective free-energy barrier G at 250 °C and 10 Pa, in eV, such that its rate for a site is (kT/h) exp(−G/kT)", "methods_and_checks": ["Each member is the first loss from one small, full layer, of a molecule from its better-held half (or of the nearest pairs, for a disulfide). A molecule's going back as it came is left out of the losses by heat. Which sorts were searched depends on what lies near those molecules, such as a proton of the face's, so a difference between members may be their packings' doing. A lower path, or another reaction altogether, may exist. Plane-wave PAW DFT on slabs in the DFT code. Learned potentials proposed the structures, r²SCAN+rVV10 converged them, and any other method is a single point on those. Energies have no zero-point terms. The fastest of the searched reactions is taken for each member, by transition-state theory at 250 °C and 10 Pa, so its sort can change along the series. No rate can exceed the gas's collisions with a site. A star marks what is bound to the surface, and an amorphous face is one small patch, whose sites may not be typical. A product can fall back until its by-product leaves, or until a further step uses it up, which is assumed to take a second. An H atom that splits off an arriving molecule on a metal is assumed not to return. This method's transition states missed our check against measurements: r²SCAN+rVV10 put 18 of 19, mostly of small molecules on silicon and metals, lower against the gas than experiments do, and was off by 0.38 eV on average (76% of their mean size, or 3.7 decades in a rate at 250 °C), and rev-vdW-DF2 by 0.30 eV (59%). A second check judged r²SCAN+rVV10's mean errors by pass marks that we fixed beforehand. Its measurements are mostly of small molecules, and its desorptions mostly of weakly bound ones, near 200 K. The 55 free-energy barriers to desorption from metals were 22% off, mostly too high, which passes, but is no better than guessing one value for all (rev-vdW-DF2 was 30% off, mostly too low, and misses). Without Au and Ag r²SCAN+rVV10's error is 32%, which would miss. The 31 on bare oxides and graphite were 18% off, which passes (rev-vdW-DF2 was 29% off, and misses). The 20 prefactors of desorption were 1.5 decades off, mostly too high, which only just passes, but is no better than guessing one value for all. The 16 free-energy barriers to a first reaction on metals were 26% off, mostly too low, which misses (rev-vdW-DF2 was 26% off, mostly too low, and misses). The 14 free-energy barriers to a layer's decomposition on metals were 51% off, mostly too high, which misses, and is no better than guessing one value for all (rev-vdW-DF2 was 50% off, and misses). The worst was four times too high, in a perfect layer that left its fragments no free site, and 3 more layers gave no value. The 10 chances that a precursor reacts at a collision were 4.2 decades off, too high in 8, which misses, and is no better than guessing one value for all (rev-vdW-DF2 was 4.0 decades off, too high in 8, and misses). About half of those references are our estimates from the dose that saturates a face, whereas the calculation is for its best site. The 12 chances that H₂ or CH₄ reacts at a collision with a metal were 1.6 decades off, too high in 12, which passes (rev-vdW-DF2 was 1.0 decades off, too high in 10, and passes). The 43 full layers' densities were 27% off, which misses. On metals the outcome was right for 42 of 43 molecules that react on heating, and 18 of 27 that leave whole, which misses. Another 5 of its slowest cases hadn't ended. No rate was checked for a precursor of Mo, Ru or Hf, on a native oxide, or for any precursor on a layer. These are calculated steps on ideal slabs, and no forecast of whether or where a film grows, even where the methods agree. A rule that we built on such steps called 22 of 50 published cases of selective deposition rightly (44%), where always saying “no selectivity” gets 25."], "members": [{"member": "H₂ [hydrogen]", "note": "C₆H₆N* + H₂ → aniline + H*. Another proposed path, which might be lower, came to nothing in DFT. A stretch of its way has no located saddle, and a higher one may lie there. In r²SCAN+rVV10 that rate is 10^-11.9 s⁻¹.", "r²SCAN+rVV10": 2.59, "rev-vdW-DF2": 2.55, "optB88-vdW": 2.58, "HSE06-D3(BJ)": 2.67}, {"member": "H₂O [water]", "note": "C₆H₆N* + H₂O → aniline + OH*. A stretch of its way has no located saddle, and a higher one may lie there. Its top has no imaginary vibration among the atoms that were moved, so it's very flat, or needs more of the face to move. Where a top has no imaginary vibration, its softest one is taken as the reaction's. In r²SCAN+rVV10 that rate is 10^-7.3 s⁻¹. ", "r²SCAN+rVV10": 2.12, "rev-vdW-DF2": 2.16, "optB88-vdW": 2.13, "HSE06-D3(BJ)": 2.36}], "agreement": {"margin": 0.05, "all methods": {"on_each_member's_sign": {"agree": 2, "disagree": 0}, "on_each_pair's_order": {"agree": 1, "disagree": 0}}, "rev-vdW-DF2 against r²SCAN+rVV10": {"on_each_member's_sign": {"agree": 2, "disagree": 0}, "on_each_pair's_order": {"agree": 1, "disagree": 0}, "mean_difference": 0.0, "mean_absolute_difference_as_percent_of_the_mean_size": 1.7, "mean_absolute_difference_in_changes_between_members_as_percent_of_their_mean_size": 17.0}, "optB88-vdW against r²SCAN+rVV10": {"on_each_member's_sign": {"agree": 2, "disagree": 0}, "on_each_pair's_order": {"agree": 1, "disagree": 0}, "mean_difference": 0.0, "mean_absolute_difference_as_percent_of_the_mean_size": 0.4, "mean_absolute_difference_in_changes_between_members_as_percent_of_their_mean_size": 4.3}, "HSE06-D3(BJ) against r²SCAN+rVV10": {"on_each_member's_sign": {"agree": 2, "disagree": 0}, "on_each_pair's_order": {"agree": 1, "disagree": 0}, "mean_difference": 0.16, "mean_absolute_difference_as_percent_of_the_mean_size": 6.8, "mean_absolute_difference_in_changes_between_members_as_percent_of_their_mean_size": 34.0}}}]}